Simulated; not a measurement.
{"material": "amorphous Sb₂₅Ga₁₆Te₅₃Se₆", "family": "selector and phase-change alloys", "design": {"base": "Te", "second": "Se", "second_percent": 6, "third": "Ga", "third_percent": 16, "fourth": "Sb", "fourth_percent": 25}, "nominal_atomic_percent": {"Ga": 16.0, "Sb": 25.0, "Se": 6.0, "Te": 53.0}, "method": "One cell of this glass, which learned potentials quenched from the melt and DFT then relaxed. One cell's values scatter about the glass's. The melts were cooled under a load, which was chosen to bring six trial glasses near their measured densities. So fast a quench leaves more disorder than a real glass has, and the composition may really crystallise or unmix. VASP then calculated the cells in r²SCAN+rVV10 at one k-point, without spin. A cell counts as relaxed if no force is over 0.15 eV/Å. A learned potential proposes how the ions follow a strain or a field, and directions in which it slides are pinned. That can leave one cell's modulus a fifth too high. The moduli are Voigt's averages, an upper bound. Neighbours are counted within 0.4 Å of the sum of their covalent radii but not across four-membered rings, and their means are over the atoms. The mean bond length averages each kind of bond's median. The formation energy is from the elements' crystals and molecules, whose runs had their own cutoff and k-meshes, with no correction. The electrons' responses are plain r²SCAN's. The spectrum is of independent electrons on a finer mesh, with the empty bands raised by HSE06's shift. Tauc's line is fitted where α is 100,000 to 400,000 per cm. The index is at 1550 nm, from that spectrum alone. The index leaves out the defects' absorption, below the Tauc gap or under 0.25 eV in r²SCAN. A nearly gapless cell's index can be a fifth from the others'.", "check_against_measurements": {"summary": "Against measurements on chalcogenide films and glasses, this method's mean error, and its root-mean-square error in a change, were: density 3% low and 4% (32 cases, and 1 with no value); Young's modulus 14% low and 20% (32 cases); index 7% high and 11% (18 cases); dielectric constant κ 4% high and 24% (8 cases, and 2 with no value); Tauc gap 22% low and 29% (27 cases). Over amorphous materials of all sorts, they were 1% high and 2% for 50 bond lengths, and 1% high and 13% for 53 coordination numbers. Between like materials the Tauc gap did no better than predicting no change. There were too few cases to judge dielectric constant κ. No formation energy or thermal conductivity was compared.", "properties": {"density": {"bar": "met", "least_change_taken_as_resolved": "10%"}, "Young's modulus": {"bar": "missed, with an error in a change of 20%, against a bar of 13% and 44% for predicting no change", "least_change_taken_as_resolved": "22%"}, "refractive index": {"bar": "missed, with an error in a change of 11%, against a bar of 3.5% and 22% for predicting no change", "least_change_taken_as_resolved": "13%"}, "mean bond length": {"bar": "missed, with an error in a change of 2.7% among films, against a bar of 2% and 22% for predicting no change", "least_change_taken_as_resolved": "4%"}, "mean coordination number": {"bar": "missed, with an error in a change of 13% (15% among films), against a bar of 10% and 69% for predicting no change", "least_change_taken_as_resolved": "17%"}}, "failed": {"Tauc gap, between like materials": "an error in a change of 29%, against a bar of 9% and 24% for predicting no change"}}, "atoms_in_the_cell": {"Ga": 16, "Sb": 24, "Se": 6, "Te": 52}, "density_g_per_cm3": 5.567, "youngs_modulus_gpa": 22.833, "mean_coordination": 2.776, "mean_bond_length_angstrom": 2.751, "formation_energy_ev_per_atom": -0.155, "static_dielectric_constant": 29.923, "refractive_index": 3.968, "tauc_gap_ev": 0.95, "bulk_modulus_gpa": 17.504, "shear_modulus_gpa": 8.901, "electronic_dielectric_constant": 14.022, "hse06_gap_between_levels_at_gamma_ev": 1.125, "failures": [], "structure_from_the_learned_potential": {"cubic_cell_side_angstrom": 14.736, "positions_angstrom": {"Ga": [[3.261, 5.013, 5.627], [13.164, 8.053, 7.7], [6.49, 6.839, 4.933], [10.04, 1.321, 3.99], [12.113, 10.936, 7.657], [3.649, 12.338, 12.963], [7.249, 10.261, 8.787], [11.583, 6.405, 4.576], [10.126, 13.201, 9.445], [12.449, 6.486, 13.847], [13.096, 0.461, 4.174], [14.453, 3.635, 1.311], [0.285, 5.421, 4.951], [6.697, 0.726, 1.983], [9.632, 8.673, 6.184], [1.996, 10.519, 0.275]], "Sb": [[9.866, 9.167, 13.71], [1.929, 2.846, 9.065], [12.676, 3.119, 10.654], [0.992, 0.158, 9.778], [4.809, 9.486, 2.888], [6.961, 2.778, 12.35], [6.107, 3.914, 7.598], [1.223, 5.268, 12.734], [8.109, 5.467, 0.482], [1.293, 7.191, 1.66], [8.481, 6.299, 10.992], [1.16, 11.255, 7.462], [3.946, 0.339, 4.449], [6.904, 14.342, 7.348], [6.874, 12.763, 11.354], [9.366, 13.046, 14.151], [14.291, 8.375, 10.056], [2.704, 1.338, 13.33], [3.641, 9.327, 10.862], [5.962, 11.766, 1.306], [1.686, 13.361, 3.814], [11.055, 0.335, 0.618], [12.752, 10.966, 1.679], [10.637, 1.64, 7.588]], "Se": [[10.852, 8.887, 8.249], [6.506, 4.601, 10.493], [11.108, 13.965, 3.361], [0.454, 10.162, 2.125], [11.937, 2.408, 5.094], [11.092, 8.744, 4.34]], "Te": [[4.328, 1.765, 2.082], [0.025, 7.714, 13.79], [6.329, 13.453, 3.741], [13.512, 13.373, 0.267], [8.372, 0.442, 9.652], [2.178, 4.529, 1.083], [13.693, 1.7, 8.37], [10.642, 1.055, 12.317], [11.476, 7.541, 11.647], [3.687, 8.455, 0.422], [0.064, 5.159, 10.012], [5.298, 12.068, 9.039], [12.041, 13.697, 11.112], [9.423, 5.024, 4.264], [5.573, 4.413, 4.574], [1.552, 10.859, 12.366], [10.869, 7.46, 0.948], [14.659, 1.099, 2.092], [13.863, 9.97, 5.897], [9.433, 4.041, 13.039], [8.921, 11.045, 1.404], [12.572, 10.928, 13.634], [2.161, 7.269, 4.788], [2.044, 8.678, 8.453], [13.474, 5.674, 2.81], [12.938, 3.916, 13.943], [3.846, 5.468, 8.133], [13.021, 5.667, 6.701], [8.253, 1.797, 5.886], [0.094, 0.884, 12.322], [3.947, 14.388, 11.411], [3.442, 3.336, 11.506], [5.728, 10.685, 13.016], [1.494, 3.136, 5.304], [14.687, 14.106, 5.95], [7.365, 7.51, 13.376], [8.506, 6.309, 6.611], [10.508, 4.075, 9.022], [4.787, 1.438, 7.999], [5.682, 4.09, 14.478], [13.576, 11.199, 9.791], [6.903, 14.473, 14.296], [3.095, 11.453, 5.328], [9.044, 11.016, 10.557], [3.577, 6.756, 11.912], [7.662, 10.449, 6.148], [6.522, 7.862, 9.368], [7.171, 7.919, 2.656], [3.129, 12.869, 0.76], [8.84, 2.279, 1.888], [5.267, 8.826, 6.158], [10.49, 12.785, 6.89]]}}, "structure_relaxed_by_dft": {"cubic_cell_side_angstrom": 14.925, "positions_angstrom": {"Ga": [[3.2, 5.233, 5.729], [13.211, 8.179, 7.823], [6.468, 6.977, 4.967], [10.104, 1.39, 4.037], [12.138, 11.055, 7.806], [3.713, 12.482, 13.183], [7.282, 10.404, 8.934], [11.648, 6.517, 4.636], [10.056, 13.35, 9.519], [12.718, 6.483, 13.91], [13.316, 0.643, 4.339], [14.595, 3.933, 1.474], [0.211, 5.661, 5.059], [7.119, 0.677, 1.765], [9.684, 8.766, 6.243], [2.171, 10.635, 0.32]], "Sb": [[10.202, 9.151, 13.624], [2.008, 3.159, 9.439], [12.287, 3.371, 10.786], [0.71, 0.543, 9.991], [5.142, 9.823, 2.752], [7.153, 2.828, 12.436], [6.041, 3.9, 7.611], [1.246, 5.345, 12.973], [8.179, 5.556, 0.344], [1.429, 7.307, 1.684], [8.377, 6.393, 11.074], [1.093, 11.438, 7.58], [4.614, 0.154, 4.436], [6.655, 14.484, 7.431], [6.819, 12.985, 11.54], [10.107, 13.034, 14.31], [14.345, 8.482, 10.206], [2.643, 1.218, 13.633], [3.545, 9.427, 11.02], [6.369, 11.914, 1.029], [1.938, 13.703, 4.06], [11.765, 0.024, 0.971], [13.024, 10.744, 1.585], [10.492, 1.556, 7.612]], "Se": [[10.878, 8.979, 8.339], [6.422, 4.659, 10.661], [11.31, 14.22, 3.505], [0.637, 10.153, 2.124], [11.937, 2.449, 5.275], [11.16, 8.857, 4.409]], "Te": [[4.721, 1.654, 2.057], [0.072, 7.814, 13.964], [6.896, 13.519, 3.519], [14.083, 13.323, 1.273], [8.266, 0.394, 9.674], [2.207, 4.557, 1.12], [13.517, 1.918, 8.696], [10.861, 1.227, 12.198], [11.725, 7.299, 11.607], [3.866, 8.54, 0.501], [0.156, 5.255, 10.208], [5.271, 12.172, 9.137], [12.046, 13.904, 11.103], [9.502, 5.099, 4.294], [5.507, 4.536, 4.641], [1.574, 11.01, 12.638], [10.945, 7.344, 0.725], [14.777, 1.474, 2.309], [13.939, 10.124, 6.043], [9.554, 4.166, 13.152], [9.21, 10.991, 1.176], [12.61, 10.801, 13.755], [2.123, 7.491, 4.846], [1.988, 8.874, 8.584], [13.646, 6.03, 2.866], [13.299, 3.952, 14.126], [3.955, 5.682, 8.194], [13.079, 5.8, 6.785], [8.182, 1.699, 5.85], [0.048, 0.703, 12.717], [3.992, 14.57, 11.665], [3.452, 3.324, 11.888], [5.784, 10.797, 13.091], [1.389, 3.395, 5.501], [0.032, 14.448, 6.07], [7.308, 7.553, 13.441], [8.518, 6.399, 6.595], [10.286, 4.069, 8.88], [4.565, 1.474, 7.984], [5.79, 3.945, 14.623], [13.59, 11.284, 9.969], [7.659, 14.655, 14.258], [3.045, 11.539, 5.468], [9.047, 11.199, 10.723], [3.614, 6.876, 12.117], [7.695, 10.569, 6.27], [6.543, 7.966, 9.388], [7.304, 8.0, 2.709], [3.339, 12.951, 0.829], [9.232, 2.31, 1.806], [5.304, 8.97, 6.229], [10.485, 12.857, 6.977]]}}, "run_times": ["melt and quench on a learned NEP in LAMMPS, and an anneal on PET-MAD-S 1.6, 6 runs (98 to 102 atoms): 879 to 1,338 s each on 4 vCPUs (AMD EPYC).", "r²SCAN+rVV10 relaxation in VASP, 6 runs (98 to 102 atoms): 600 to 1,342 s each on 16 vCPUs (AMD EPYC, Intel Xeon).", "r²SCAN response to a field in VASP, 4 runs (98 to 102 atoms): 2,327 to 5,913 s each on 16 vCPUs (AMD EPYC, Intel Xeon).", "r²SCAN+rVV10 force constants in VASP, 2 runs (98 to 102 atoms): 559 to 747 s each on 16 vCPUs (AMD EPYC, Intel Xeon).", "r²SCAN+rVV10 elastic constants in VASP, 6 runs (98 to 102 atoms): 768 to 1,724 s each on 16 vCPUs (AMD EPYC).", "HSE06 levels in VASP, 4 runs (98 to 102 atoms): 187 to 284 s each on 16 vCPUs (AMD EPYC, Intel Xeon).", "r²SCAN optical spectrum in VASP, 4 runs (98 to 102 atoms): 361 to 578 s each on 16 vCPUs (AMD EPYC, Intel Xeon)."]}